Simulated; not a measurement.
{"material": "amorphous Ta₀.₆Ge₀.₄O₂.₃ on 4H-SiC", "family": "amorphous insulators on GaN and silicon carbide", "design": {"channel": "4H-SiC", "host": "Ta", "guest": "Ge", "share": 0.4, "nitrogen": 0}, "what": "one cell of amorphous Ta₀.₆Ge₀.₄O₂.₃", "formula": "Ta18Ge12O69", "method": "Quenched from the melt with the learned potential PET-MAD, which also gave the vibrations, and relaxed with its cell in r²SCAN (our DFT code). The gap with vibrations is from one snapshot, so its difference from the gap at rest is noisy. A gap is at Γ. It passes over one filled level for every 20 anions, and up to as many empty ones that are spread over fewer than ten atoms. The optical permittivity is from r²SCAN in VASP.", "check_against_measurements": {"summary": "Barriers for holes were compared with 18 photoemission values from three groups, mostly of simple oxides on GaN. A change of insulator within one group's values was 0.63 eV off, against 1.03 eV for predicting no change, but among the metal oxides alone it was hardly better than predicting no change. Barriers for electrons failed the same check (1.6 eV off, no better than no change), and oxynitrides, the interface's own dipole and the other properties are unchecked.", "properties": {"barrier for holes": {"bar": "missed, with an error in a change of 0.63 eV, where 0.5 was allowed and predicting no change gives 1.03", "least_change_taken_as_resolved": "0.65 eV"}}, "failed": {"barrier for electrons": "an error in a change of 1.63 eV, against a bar of 0.50 and 1.60 for predicting no change"}}, "known_limit": "Against 12 measured cases on GaN and SiC, ten of this method's conduction edges were within about 0.8 eV, as often high as low. MgO's was about 3 eV too low, and that of an oxide of Al and Ti 1.5 eV too high. So a change in the barrier for electrons between insulators was no better than predicting none.", "caveats": ["By our own rule, a cell is partly crystallised if its cations' strongest Bragg peak is over half a perfect crystal's. Glassy ones have 0.15 to 0.4 of it, and some lie between.", "The hybrid's gaps of these glasses can miss those of real films by about 2 eV either way. Silica's is 9.9 eV against a measured 8.9 (Afanas'ev and Stesmans, 2000), and MgO's barriers on GaN are 2.3 eV for holes and 0.1 for electrons, against a measured 1.2 and 2.8 (Supardan and colleagues, 2019)."], "quench_ps": 14.4, "partly_crystallised": false, "density_g_cm3": 5.662, "optical_permittivity_zz": 3.356, "gap_ev": {"r2scan": 4.141, "hse06": 5.271, "dielectric_dependent_pbe0": 6.51, "dielectric_dependent_pbe0_with_vibrations": 6.119}, "cations": {"Ge": {"anions_around": 4.167, "median_bond_angstrom": 1.751}, "Ta": {"anions_around": 5.222, "median_bond_angstrom": 1.927}}, "largest_force_left_ev_angstrom": 0.032, "structure_from_learned_potential": {"lattice_angstrom": [[11.495, 0.0, 0.0], [0.0, 11.495, 0.0], [0.0, 0.0, 11.495]], "sites_fractional": [["O", 0.8877, 0.7084, 0.4014], ["Ge", 0.7355, 0.9651, 0.5745], ["Ta", 0.1634, 0.6597, 0.4886], ["Ge", 0.6148, 0.6809, 0.2924], ["O", 0.8293, 0.9724, 0.3201], ["O", 0.9667, 0.8464, 0.2197], ["O", 0.2797, 0.5178, 0.4902], ["Ge", 0.1798, 0.0495, 0.4291], ["Ge", 0.5501, 0.2905, 0.5089], ["O", 0.1056, 0.5142, 0.0317], ["O", 0.1878, 0.7743, 0.1936], ["O", 0.6489, 0.8605, 0.6443], ["Ta", 0.3658, 0.1203, 0.0584], ["Ta", 0.1122, 0.6253, 0.9172], ["O", 0.9552, 0.5728, 0.1861], ["O", 0.9012, 0.1432, 0.1229], ["O", 0.4481, 0.2406, 0.9929], ["O", 0.7761, 0.3647, 0.7251], ["Ta", 0.3225, 0.8425, 0.2688], ["O", 0.3945, 0.8586, 0.7876], ["Ta", 0.869, 0.4719, 0.8336], ["Ge", 0.8954, 0.5801, 0.4786], ["O", 0.7904, 0.5693, 0.5874], ["O", 0.7846, 0.1873, 0.8972], ["O", 0.773, 0.0622, 0.6874], ["O", 0.332, 0.9938, 0.9585], ["O", 0.2135, 0.1628, 0.047], ["O", 0.3882, 0.8271, 0.1196], ["O", 0.1726, 0.5185, 0.8038], ["Ta", 0.8047, 0.5192, 0.1517], ["O", 0.02, 0.7381, 0.0024], ["O", 0.7121, 0.7351, 0.9418], ["Ta", 0.9454, 0.8695, 0.3867], ["O", 0.73, 0.5827, 0.2879], ["O", 0.796, 0.964, 0.0135], ["O", 0.5461, 0.6415, 0.6309], ["O", 0.5387, 0.4117, 0.7178], ["Ta", 0.3916, 0.8138, 0.9487], ["O", 0.8444, 0.46, 0.9889], ["O", 0.0321, 0.5908, 0.5521], ["O", 0.6033, 0.4326, 0.4983], ["O", 0.6752, 0.0979, 0.2205], ["Ta", 0.1521, 0.0514, 0.9121], ["O", 0.2092, 0.2008, 0.425], ["O", 0.6506, 0.2174, 0.5892], ["O", 0.1694, 0.1953, 0.8218], ["Ge", 0.5513, 0.7797, 0.5618], ["O", 0.8876, 0.2045, 0.3517], ["O", 0.4053, 0.2929, 0.5685], ["Ge", 0.07, 0.8281, 0.114], ["O", 0.0991, 0.7952, 0.4322], ["O", 0.6441, 0.0157, 0.4589], ["Ta", 0.2869, 0.8807, 0.6647], ["O", 0.3225, 0.3588, 0.8174], ["O", 0.1458, 0.5723, 0.3335], ["O", 0.6472, 0.7905, 0.1882], ["O", 0.6663, 0.5695, 0.0773], ["O", 0.9894, 0.0735, 0.8972], ["O", 0.4708, 0.9139, 0.3233], ["Ta", 0.5543, 0.0579, 0.3249], ["O", 0.5678, 0.2058, 0.807], ["O", 0.9053, 0.4383, 0.4237], ["O", 0.3174, 0.7128, 0.3778], ["O", 0.2472, 0.9815, 0.3089], ["O", 0.4847, 0.6006, 0.2715], ["Ta", 0.716, 0.2072, 0.7441], ["Ta", 0.6787, 0.8549, 0.0389], ["Ta", 0.4753, 0.341, 0.8575], ["O", 0.9637, 0.6023, 0.8262], ["O", 0.6163, 0.7466, 0.4282], ["Ge", 0.8282, 0.104, 0.2514], ["O", 0.4346, 0.0975, 0.2019], ["O", 0.1158, 0.9522, 0.0417], ["Ge", 0.6173, 0.5986, 0.9357], ["O", 0.2651, 0.5162, 0.1726], ["Ge", 0.927, 0.3437, 0.3073], ["O", 0.9954, 0.3667, 0.8111], ["Ge", 0.1028, 0.5105, 0.1912], ["O", 0.0626, 0.3672, 0.2404], ["O", 0.4182, 0.8489, 0.5614], ["Ta", 0.6431, 0.513, 0.6429], ["O", 0.7043, 0.5546, 0.8103], ["O", 0.3553, 0.3818, 0.343], ["O", 0.81, 0.3686, 0.2077], ["O", 0.1836, 0.9508, 0.784], ["O", 0.2478, 0.7265, 0.9318], ["O", 0.545, 0.9134, 0.98], ["Ta", 0.1582, 0.3534, 0.772], ["O", 0.0368, 0.0133, 0.4126], ["O", 0.532, 0.4641, 0.9404], ["O", 0.4902, 0.6863, 0.932], ["Ta", 0.3342, 0.5445, 0.3145], ["Ta", 0.2772, 0.3381, 0.4848], ["Ge", 0.868, 0.0952, 0.9822], ["O", 0.8631, 0.9, 0.5314], ["O", 0.1641, 0.3486, 0.6106], ["O", 0.2442, 0.0019, 0.5588], ["O", 0.2181, 0.7376, 0.6297], ["O", 0.5177, 0.2057, 0.388]]}, "structure_after_r2scan": {"lattice_angstrom": [[11.708, -0.255, -0.01], [-0.255, 11.369, -0.119], [-0.01, -0.119, 11.536]], "sites_fractional": [["O", 0.8881, 0.7045, 0.4031], ["Ge", 0.736, 0.9717, 0.5656], ["Ta", 0.1614, 0.6598, 0.4858], ["Ge", 0.6078, 0.6792, 0.2897], ["O", 0.8337, 0.9624, 0.3093], ["O", 0.9776, 0.8434, 0.2227], ["O", 0.2752, 0.5168, 0.4865], ["Ge", 0.1828, 0.0435, 0.4332], ["Ge", 0.5534, 0.2918, 0.5117], ["O", 0.1016, 0.5188, 0.0349], ["O", 0.1884, 0.7628, 0.1916], ["O", 0.6429, 0.873, 0.6374], ["Ta", 0.3696, 0.1259, 0.0608], ["Ta", 0.1152, 0.6275, 0.9198], ["O", 0.9519, 0.5704, 0.1898], ["O", 0.8997, 0.1487, 0.1223], ["O", 0.4495, 0.2494, 0.9942], ["O", 0.7784, 0.3678, 0.7243], ["Ta", 0.3204, 0.8406, 0.2685], ["O", 0.3952, 0.8606, 0.7885], ["Ta", 0.8755, 0.4732, 0.8322], ["Ge", 0.8946, 0.5774, 0.481], ["O", 0.7965, 0.5738, 0.5944], ["O", 0.7994, 0.1883, 0.8908], ["O", 0.7789, 0.0707, 0.6777], ["O", 0.3369, 0.9998, 0.9565], ["O", 0.2201, 0.1644, 0.0501], ["O", 0.3848, 0.8335, 0.1194], ["O", 0.1812, 0.5152, 0.8134], ["Ta", 0.8013, 0.521, 0.1502], ["O", 0.0226, 0.7389, 0.0013], ["O", 0.7058, 0.7474, 0.9464], ["Ta", 0.9455, 0.8676, 0.3861], ["O", 0.7231, 0.5878, 0.2822], ["O", 0.7951, 0.9681, 0.0144], ["O", 0.5516, 0.645, 0.6359], ["O", 0.5455, 0.4093, 0.7159], ["Ta", 0.3959, 0.8198, 0.949], ["O", 0.8494, 0.466, 0.9869], ["O", 0.0321, 0.5842, 0.5471], ["O", 0.6125, 0.4346, 0.5021], ["O", 0.6748, 0.0766, 0.209], ["Ta", 0.1549, 0.0492, 0.918], ["O", 0.2123, 0.1963, 0.4264], ["O", 0.64, 0.2129, 0.5964], ["O", 0.1617, 0.1962, 0.8333], ["Ge", 0.5471, 0.78, 0.561], ["O", 0.8704, 0.2023, 0.3481], ["O", 0.4091, 0.2926, 0.5648], ["Ge", 0.077, 0.8253, 0.1165], ["O", 0.0964, 0.7924, 0.4337], ["O", 0.653, 0.0208, 0.4482], ["Ta", 0.2883, 0.8796, 0.6674], ["O", 0.3267, 0.3488, 0.8063], ["O", 0.1431, 0.5684, 0.3326], ["O", 0.6357, 0.7926, 0.1895], ["O", 0.6696, 0.5666, 0.0696], ["O", 0.9939, 0.0571, 0.907], ["O", 0.465, 0.9162, 0.3307], ["Ta", 0.5562, 0.0577, 0.3216], ["O", 0.5768, 0.2097, 0.8179], ["O", 0.8883, 0.4356, 0.4209], ["O", 0.313, 0.712, 0.376], ["O", 0.2442, 0.9769, 0.3103], ["O", 0.4759, 0.5998, 0.2661], ["Ta", 0.7179, 0.2091, 0.7444], ["Ta", 0.6717, 0.8661, 0.0461], ["Ta", 0.4761, 0.3413, 0.8535], ["O", 0.9744, 0.6044, 0.8204], ["O", 0.6081, 0.7427, 0.4281], ["Ge", 0.8246, 0.0947, 0.2441], ["O", 0.4392, 0.0968, 0.2011], ["O", 0.1302, 0.9512, 0.0506], ["Ge", 0.6176, 0.6065, 0.9345], ["O", 0.2552, 0.4984, 0.1752], ["Ge", 0.9114, 0.3426, 0.3022], ["O", 0.997, 0.3692, 0.8089], ["Ge", 0.0951, 0.5069, 0.1921], ["O", 0.0463, 0.3631, 0.2378], ["O", 0.4148, 0.8407, 0.5641], ["Ta", 0.6481, 0.5204, 0.6481], ["O", 0.7079, 0.5597, 0.8132], ["O", 0.3566, 0.3795, 0.3464], ["O", 0.7982, 0.3682, 0.2023], ["O", 0.1882, 0.9506, 0.787], ["O", 0.2499, 0.7308, 0.9344], ["O", 0.5441, 0.925, 0.984], ["Ta", 0.1601, 0.3515, 0.7752], ["O", 0.0392, 0.0114, 0.4223], ["O", 0.5228, 0.4747, 0.933], ["O", 0.4917, 0.6939, 0.9352], ["Ta", 0.3275, 0.5389, 0.3125], ["Ta", 0.2809, 0.3367, 0.4882], ["Ge", 0.873, 0.0973, 0.9798], ["O", 0.8566, 0.9015, 0.5237], ["O", 0.1698, 0.343, 0.615], ["O", 0.2494, 0.9983, 0.5596], ["O", 0.2135, 0.7353, 0.6327], ["O", 0.5301, 0.2093, 0.3846]]}, "run_times": ["r²SCAN and HSE06 on the channel's crystal in our DFT code (8 atoms): 8 s on 16 vCPUs (Intel Xeon).", "melt, quench and vibrations of the glass with PET-MAD, 6 runs (99 atoms): 1,919 to 2,270 s each on 4 vCPUs (AMD EPYC).", "r²SCAN relaxation of the glass in our DFT code, 6 runs (99 atoms): 188 to 647 s each on 16 vCPUs (AMD EPYC, Intel Xeon).", "levels of the glass in our DFT code, once with HSE06 and twice with dielectric-dependent PBE0, 6 runs (99 atoms): 262 to 554 s each on 16 vCPUs (AMD EPYC, Intel Xeon).", "melt and quench of the insulator on the channel with PET-MAD, 10 runs (279 atoms): 1,323 to 2,116 s each on 16 vCPUs (AMD EPYC).", "r²SCAN relaxation of the stack in our DFT code, 10 runs (375 atoms): 191 to 733 s each on 16 vCPUs (AMD EPYC, Intel Xeon)."]}